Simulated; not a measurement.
{"film": "amorphous In–Ga–Zn oxide (In:Ga:Zn = 4:1:1)", "defect": "two H in an oxygen vacancy", "method": "Plane-wave PAW DFT in VASP 6.6.1, with the potentials In_d, Ga_d_GW, Zn, O and H, at 450 eV, in a periodic amorphous cell of about 72 metal atoms, made self-consistent at the one k-point (¼, ¼, ¼). Each run begins with a rough one in PBEsol, which in a charged cell gives a BRMIX warning, as it starts from neutral atoms. Every run is a single point at a structure that r²SCAN relaxed in our DFT code, in a cell that a learned potential had quenched. A defect's structure is a minimum from a search about one site. It needn't be the lowest there, nor its charge the stable one. The cell has one defect for about 100 O, and a uniform background cancels any charge. Its O are matched to the perfect film's by the least movement, which also names any vacant site, and a distance from the defect is from the nearest of that site and its H. r²SCAN and LAK are meta-GGAs, and HSE06 is a screened hybrid. A shift is a core electron's binding energy, as XPS sees it, less its element's mean in the perfect cell. An initial-state shift has no hole, and is that of the depth of r²SCAN's 1s level, for the metals too. A shift with the hole comes from the cost in total energy of taking an electron from one atom's O 1s, In 3d, Ga 2p or Zn 2p shell and out of the cell, while the valence electrons relax, without spin, and the atoms and the other core electrons are held. That cost less the 1s level's depth is set against its mean over eight O, or two atoms of that metal, drawn at random from the perfect cell, and the difference is added to the initial-state shift. A defect's cell is aligned with the perfect one on the levels of the half of the atoms that lie furthest from the defect. The atoms described are any hydroxyl's O, the nearest metal to any H on metal and, where electrons are trapped, the nearby metal or pair of metals whose spheres gain most s electrons in r²SCAN. Beside an H, those must also match the metals that hold the electrons in our DFT code. If that leaves no O or no metal, the most changed one is added, which is that within 4 Å whose 1s level the defect moves most, up or down. In, Ga and Zn count as bonded to O within 2.65, 2.35 and 2.5 Å, and to H within 2.45, 2.2 and 2.25, and H to O within 1.3.", "film's_making": "The film is modelled by 7 cubic, periodic and stoichiometric cells of 174 atoms, with no surface and no hydrogen of their own. A learned potential cooled each from a melt, at 10 K/ps from 1,900 to 700 K, at no pressure. 1 more of this film's cells was dropped for beginning to crystallise. r²SCAN relaxed the cells to zero pressure, though a cube keeps a shear stress of about 1 GPa, and aged them: it put a vacancy (neutral, and +2) or a proton at each O, or a hydride beside each metal atom, relaxed, undid that and relaxed again, and kept any form that was over 0.04 eV lower with no O–O or metal–metal bond. A wider search can still find lower ones. A sputtered or ALD film isn't made so, and its structure may differ.", "known_errors": "An initial-state shift can have the wrong sign beside a defect: in our first 450 or so defects, r²SCAN's hole added 0.4 to 1.0 eV at a hydroxyl, and took 0.3 to 1.0 eV from a metal with trapped electrons, 0.2 ± 0.1 from a hydride's metal and 0.1 ± 0.2 from an O beside a vacancy. Beside a charged defect that was alone, with no free carriers, the shifts would be roughly 0.2 eV higher for each positive charge and lower for each negative one, which can be 100% of them, and that isn't added. The few drawn atoms leave the zero of the shifts with a hole unsure by about 0.04 eV, or 8% of a shift of 0.5 eV. In five defects' cells, a cutoff of 600 eV or four k-points moved r²SCAN's shifts by at most 0.01 eV, or 2% of their mean size. Between gases, such shifts were within about 5% of those of PySCF with all electrons, though each metal had only two or three gases. No larger cell was tried, and no second code has repeated a film.", "lab_check": "Against hydroxyls' measured O 1s shifts in eight crystalline hydroxides and oxyhydroxides, r²SCAN's were 14% (0.16 eV) off on average, mostly too small, which passes our bar of 25%. LAK's and HSE06's were 12% off. In amorphous InGaZnO₄, ZnGa₂O₄ and ZnAl₂O₄, seven separations of O 1s from a metal's line, less the same in that metal's own oxide, were 92% (0.23 eV) off in r²SCAN, which misses that bar, though the sources themselves scatter by 0.1 to 0.3 eV. The shifts of metal–metal bonds in GaSe and InSe had the right sign and were 33% too small, but are too few for a test. No shift at a vacancy or a hydride was checked.", "series": "XPS shifts: pairs of H in oxygen vacancies in amorphous In–Ga–Zn oxide (In:Ga:Zn = 4:1:1)", "cell": {"name": "cell 4, site 133", "atoms_with_no_defect": "In48 Ga12 Zn12 O102", "side_Å": 13.05, "film's_density_g/cm³": 6.37}, "charge": "0", "hydrogen_is": "two H on metals", "metals_about_the_vacant_site_in_the_perfect_film": "In3Zn", "atoms_within_4_Å_of_the_defect_or_described_below,_by_their_numbers_in_this_cell,_xyz_in_Å": "the vacant site: -2.47 -0.27 0.23; H 173: 0.00 0.00 0.00; H 174: -2.58 -0.45 0.29; In 9: -1.03 1.04 1.09; In 33: -3.96 -0.14 1.64; In 16: -2.05 -2.00 -0.85; In 44: 1.05 -1.35 1.23; O 153: 2.64 -0.14 0.37; O 100: -1.81 2.22 -0.50; O 91: -1.11 -0.79 -2.31; O 112: 0.06 -0.20 2.71; O 170: -0.73 -2.53 0.78; O 155: -2.38 1.10 2.70; Zn 66: 2.35 0.99 -1.32; O 79: -3.77 -1.60 -2.07; O 147: -2.90 -1.66 2.90; O 137: 1.04 2.37 -1.29; O 93: -5.47 -1.07 0.43; In 2: -1.28 1.41 -2.30; O 154: -3.50 -3.36 0.18; O 74: -4.54 1.79 1.24; O 165: 0.20 2.56 1.88; O 78: 2.39 -0.71 -2.26; O 113: 1.84 -2.82 -0.21; In 43: -2.10 -3.50 2.11; In 46: 0.72 -0.75 -3.44; In 45: -5.23 -2.62 -0.86; Ga 59: 3.38 -1.70 -0.95; O 162: -3.18 1.62 -3.13; O 85: 0.29 1.39 -3.66; In 25: 1.60 3.64 0.29", "about_this_form": ["The film doesn't go back once this defect is undone, so its changes include a lasting rearrangement."], "atoms": [{"line": "O 1s of atom 78", "is": "the most changed O within 4 Å", "neighbours_(and_how_many_O_each_metal_has)": "Ga at 1.92 Å (6 O), Zn at 1.95 Å (4 O), In at 2.04 Å (6 O)", "from_the_defect_Å": 3.36, "in_the_perfect_film": "Zn at 1.99 Å (4 O), Ga at 2.10 Å (6 O), In at 2.16 Å (6 O), In at 2.23 Å (5 O)", "moved_from_there_Å": 0.28, "initial-state_shift_in_r²SCAN_eV": -0.3, "of_which_the_change_from_the_perfect_film_eV": -0.58, "shift_with_the_hole_eV": {"r²SCAN": -0.2, "LAK": -0.18, "HSE06": -0.21}}, {"line": "In 3d of atom 9", "is": "the nearest metal to an H on metal", "neighbours": "O at 2.10, 2.11, 2.13 and 2.31 Å; H at 1.82 and 2.29 Å; nearest metal In at 3.17 Å", "from_the_defect_Å": 1.82, "in_the_perfect_film": "O at 2.09, 2.10, 2.12, 2.13 and 2.20 Å; nearest metal In at 3.16 Å", "moved_from_there_Å": 0.16, "initial-state_shift_in_r²SCAN_eV": 0.16, "of_which_the_change_from_the_perfect_film_eV": -0.04, "shift_with_the_hole_eV": {"r²SCAN": -0.03, "LAK": -0.03, "HSE06": -0.07}}, {"line": "In 3d of atom 33", "is": "the nearest metal to an H on metal", "neighbours": "O at 2.06, 2.14, 2.14, 2.25 and 2.27 Å; H at 1.95 Å; nearest metal In at 3.20 Å", "from_the_defect_Å": 1.95, "in_the_perfect_film": "O at 2.06, 2.12, 2.14, 2.14, 2.21 and 2.33 Å; nearest metal In at 3.16 Å", "moved_from_there_Å": 0.09, "initial-state_shift_in_r²SCAN_eV": -0.44, "of_which_the_change_from_the_perfect_film_eV": 0.36, "shift_with_the_hole_eV": {"r²SCAN": -0.54, "LAK": -0.55, "HSE06": -0.58}}], "other_atoms_within_4_Å": {"columns": "the atom (and its neighbours), its distance from the defect in Å, its initial-state shift in r²SCAN, and the change in that from the perfect film, in eV", "rows": ["In 16 (5 O and 1 H, was 6 O) 2.00 0.26 0.12", "In 44 (5 O and 1 H, was 5 O) 2.10 0.16 -0.17", "O 153 (InGa2Zn) 2.67 0.21 -0.35", "O 100 (In3, was In3Zn) 2.68 0.08 -0.10", "O 91 (In3Zn) 2.69 0.36 0.54", "O 112 (In4) 2.71 -0.10 -0.55", "O 170 (In4) 2.74 0.31 -0.05", "O 155 (In4) 2.82 -0.36 -0.04", "Zn 66 (4 O) 2.87 -0.20 -0.19", "O 79 (In3Zn) 2.88 -0.16 0.00", "O 147 (In4) 2.89 0.03 -0.03", "O 137 (InZn2, was In2Zn) 2.90 -0.41 0.04", "O 93 (In3) 2.96 -0.36 0.05", "In 2 (4 O, was 6 O) 2.98 0.30 0.15", "O 154 (In4) 3.05 0.00 -0.07", "O 74 (In3) 3.09 -0.91 -0.13", "O 165 (In3Ga) 3.18 0.22 -0.07", "O 113 (In3Ga) 3.38 -0.12 -0.05", "In 43 (6 O) 3.58 -0.24 -0.10", "In 46 (6 O) 3.60 -0.08 0.03", "In 45 (5 O) 3.62 -0.18 0.23", "Ga 59 (6 O) 3.90 -0.08 -0.18", "O 162 (In3, was In3Zn) 3.92 -0.14 -0.56", "O 85 (In2GaZn) 3.93 -0.06 0.01", "In 25 (6 O) 3.99 -0.36 -0.09"]}, "initial-state_shifts_in_r²SCAN_of_the_cell's_101_O": {"mean_change_from_the_perfect_film_of_the_17_within_4_Å_eV": -0.11, "greatest_eV": {"here": 0.71, "at_the_same_sites_in_the_perfect_film": 0.64}, "number_over_+0.8_eV": {"here": 0, "at_the_same_sites_in_the_perfect_film": 0}}, "mean_seconds_for_one_hole_on_16_vCPUs,_with_the_last_two_starting_from_r²SCAN's_orbitals": {"the start in PBEsol": 220, "r²SCAN": 418, "LAK": 476, "HSE06": 2403}, "run_times": ["r²SCAN ground state, with core levels and field gradients, in VASP, 2 runs (174 to 175 atoms): 749 to 761 s each on 16 vCPUs (AMD EPYC).", "single points with a core hole in r²SCAN, then LAK, then HSE06, in VASP, 3 runs (175 atoms): 2,906 to 4,437 s each on 16 vCPUs (AMD EPYC, Intel Xeon).", "LAK ground state, with core levels and field gradients, in VASP (175 atoms): 958 s on 16 vCPUs (AMD EPYC).", "HSE06 ground state, with core levels and field gradients, in VASP (175 atoms): 3,187 s on 16 vCPUs (Intel Xeon)."]}